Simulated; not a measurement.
{"material": "amorphous Al₀.₇Ta₀.₃O₁.₈ on Si", "family": "amorphous insulators on silicon, germanium and other cubic channels", "design": {"channel": "Si", "host": "Al", "guest": "Ta", "share": 0.3, "nitrogen": 0}, "what": "one periodic stack of amorphous Al₀.₇Ta₀.₃O₁.₈ and Si(001), with two interfaces", "formula": "Al31Ta13O95Si88", "method": "A stack is periodic, with two abrupt interfaces on Si(001), and has no native oxide, interlayer, hydrogen or fixed charge. The insulator has just enough extra anions to take the electrons of the faces' cut bonds. The insulator was melted and quenched between the faces by the learned potential PET-MAD, with every mass set to 25 u, under restraints that keep the channel whole, its back bonds free of anions, the anions apart and the film unpolarised. Then r²SCAN relaxed it for up to about eight steps at one k-point, with the channel's inner planes held, and lined up the two sides by the potentials at their atoms. The insulator's edges are medians over 6 cells of the glass alone, which PET-MAD quenched and r²SCAN relaxed. They are from PBE0 with 1/ε∞ of exact exchange, in one snapshot of PET-MAD's zero-point and 300 K vibrations. The channel's edges are HSE06's at r²SCAN's lattice, with the valence edge raised as spin–orbit coupling raises r²SCAN's. The code is our DFT code, but for the channel's lattice and spin–orbit shift and the glass's ε∞, which are VASP's.", "check_against_measurements": {"summary": "This method failed its check, against internal photoemission from one group on 12 channels and photoemission from seven groups on silicon. Between channels, a change in the insulator's conduction edge over the channel's valence edge was 0.68 eV off (root mean square), where 0.5 was allowed and predicting no change gives 0.70. A change of insulator was 0.69 eV off for electrons, against 0.64, and 0.87 for holes, against 0.92. Without silica, both were about twice as far off as predicting no change. Against internal photoemission, the conduction edges of insulators other than silica lay 0.5 eV too low on silicon, on average, and 0.5 eV too high on germanium. Barriers for holes were 0.7 eV too high on average, and Al₂O₃'s and HfO₂'s on silicon 0.9 to 2.3 eV too high. Nine of the alloy channels weren't compared, SiGe among them. The channel's gap, which the barrier for electrons subtracts, is unchecked, as are the density, the permittivity and the bonds.", "properties": {}}, "caveats": ["The potential feels no long-range field, and it sets where the ions near the interface end up, and so the interface's dipole. Melting eight pairs again in r²SCAN moved their mean barriers by up to 0.7 eV, and the standard errors leave that out.", "A stack has a gap if r²SCAN gives it over 0.3 eV at its one k-point. The others are averaged in, and the mean is unsound if they are the majority.", "By our own rule, a cell is partly crystallised if its cations' strongest Bragg peak is over half a perfect crystal's. Glassy ones have 0.15 to 0.4 of it, and some lie between.", "The hybrid's gaps of these glasses can miss those of real films by about 2 eV either way. Silica's is 9.9 eV against a measured 8.9 (Afanas'ev and Stesmans, 2000)."], "why_null": "On silicon, melts by this potential put the conduction edges of Al₂O₃, AlN and ZrO₂ 0.9 to 1.7 eV below those from internal photoemission, so such melts' barriers are left null where the cations are mostly Al or mostly Zr.", "against_photoemission": "This very pair wasn't compared. In the check's Al₂O₃ on Si, the insulator's conduction edge over the channel's valence edge is 1.37 eV below the median of 4 series of measurements (whose values span 0.6 eV), and the barrier for holes is 1.87 eV above the median of 6 series of measurements (whose values span 1.0 eV). This design may miss by another amount.", "this_stack": {"electron_barrier_ev": null, "hole_barrier_ev": null, "r2scan_gap_at_one_k_point_ev": 0.948}, "mean_of_all_stacks": {"electron_barrier_ev": null, "hole_barrier_ev": null, "percent_with_a_gap": 90.0}, "partly_crystallised": false, "strongest_bragg_peak_of_the_cations": 0.184, "mean_atom_of_the_channel_faces": {"bonds_to_insulator_anions": 2.0, "bonds_to_insulator_cations": 0.0, "bonds_along_the_face": 0.0, "share_with_under_four_bonds": 0.0}, "largest_force_left_ev_angstrom": 0.11, "quench_ps": 14.1, "structure_from_learned_potential": {"lattice_angstrom": [[10.88, 0.0, 0.0], [0.0, 10.88, 0.0], [0.0, 0.0, 30.796]], "sites_fractional": [["Si", 0.0234, 0.0163, 0.4415], ["Si", 0.2183, 0.232, 0.4382], ["Si", 0.0193, 0.5267, 0.4425], ["Si", 0.2261, 0.7326, 0.439], ["Si", 0.5284, 0.0231, 0.4434], ["Si", 0.723, 0.2408, 0.4419], ["Si", 0.5147, 0.51, 0.4399], ["Si", 0.7189, 0.7216, 0.4493], ["Si", 0.1175, 0.3797, 0.3968], ["Si", 0.3758, 0.125, 0.3999], ["Si", 0.1237, 0.8763, 0.3953], ["Si", 0.3736, 0.6244, 0.3978], ["Si", 0.6222, 0.3749, 0.3945], ["Si", 0.8731, 0.1272, 0.4011], ["Si", 0.6287, 0.8736, 0.4011], ["Si", 0.8701, 0.6298, 0.401], ["Si", 0.9952, 0.249, 0.3539], ["Si", 0.2532, 0.0006, 0.3535], ["Si", 0.9947, 0.7503, 0.3538], ["Si", 0.2508, 0.4988, 0.3533], ["Si", 0.4958, 0.2491, 0.3529], ["Si", 0.7528, 0.9984, 0.3553], ["Si", 0.5003, 0.7523, 0.3548], ["Si", 0.753, 0.5015, 0.3539], ["Si", 0.125, 0.125, 0.3091], ["Si", 0.375, 0.375, 0.3091], ["Si", 0.125, 0.625, 0.3091], ["Si", 0.375, 0.875, 0.3091], ["Si", 0.625, 0.125, 0.3091], ["Si", 0.875, 0.375, 0.3091], ["Si", 0.625, 0.625, 0.3091], ["Si", 0.875, 0.875, 0.3091], ["Si", 0.0, 0.0, 0.265], ["Si", 0.25, 0.25, 0.265], ["Si", 0.0, 0.5, 0.265], ["Si", 0.25, 0.75, 0.265], ["Si", 0.5, 0.0, 0.265], ["Si", 0.75, 0.25, 0.265], ["Si", 0.5, 0.5, 0.265], ["Si", 0.75, 0.75, 0.265], ["Si", 0.125, 0.375, 0.2208], ["Si", 0.375, 0.125, 0.2208], ["Si", 0.125, 0.875, 0.2208], ["Si", 0.375, 0.625, 0.2208], ["Si", 0.625, 0.375, 0.2208], ["Si", 0.875, 0.125, 0.2208], ["Si", 0.625, 0.875, 0.2208], ["Si", 0.875, 0.625, 0.2208], ["Si", 0.0, 0.25, 0.1766], ["Si", 0.25, 0.0, 0.1766], ["Si", 0.0, 0.75, 0.1766], ["Si", 0.25, 0.5, 0.1766], ["Si", 0.5, 0.25, 0.1766], ["Si", 0.75, 0.0, 0.1766], ["Si", 0.5, 0.75, 0.1766], ["Si", 0.75, 0.5, 0.1766], ["Si", 0.125, 0.125, 0.1325], ["Si", 0.375, 0.375, 0.1325], ["Si", 0.125, 0.625, 0.1325], ["Si", 0.375, 0.875, 0.1325], ["Si", 0.625, 0.125, 0.1325], ["Si", 0.875, 0.375, 0.1325], ["Si", 0.625, 0.625, 0.1325], ["Si", 0.875, 0.875, 0.1325], ["Si", 0.9973, 0.0025, 0.0871], ["Si", 0.2488, 0.2515, 0.086], ["Si", 0.9992, 0.5015, 0.0854], ["Si", 0.2511, 0.7499, 0.0902], ["Si", 0.4974, 0.0048, 0.0902], ["Si", 0.7456, 0.2533, 0.0877], ["Si", 0.5018, 0.4988, 0.0865], ["Si", 0.7509, 0.7511, 0.0856], ["Si", 0.1225, 0.3714, 0.0396], ["Si", 0.3788, 0.1251, 0.0432], ["Si", 0.1312, 0.8774, 0.0467], ["Si", 0.3755, 0.6285, 0.0451], ["Si", 0.6253, 0.3761, 0.0392], ["Si", 0.8712, 0.1321, 0.0433], ["Si", 0.6207, 0.8864, 0.0458], ["Si", 0.8779, 0.6312, 0.0381], ["Si", 0.9767, 0.2615, 0.9941], ["Si", 0.2727, 0.9792, 0.0014], ["Si", 0.0355, 0.7435, 0.998], ["Si", 0.2332, 0.5245, 0.0008], ["Si", 0.5132, 0.2306, 0.9952], ["Si", 0.722, 0.0313, 0.0007], ["Si", 0.4797, 0.7778, 0.0033], ["Si", 0.7761, 0.4772, 0.9953], ["O", 0.221, 0.5441, 0.7445], ["Al", 0.6167, 0.5705, 0.688], ["O", 0.1277, 0.6261, 0.454], ["Al", 0.3979, 0.0871, 0.6697], ["O", 0.8238, 0.1805, 0.6393], ["Al", 0.3539, 0.2545, 0.8986], ["O", 0.95, 0.781, 0.66], ["Ta", 0.2446, 0.583, 0.5997], ["O", 0.7133, 0.5301, 0.9508], ["O", 0.1583, 0.0056, 0.7258], ["O", 0.7454, 0.0822, 0.7282], ["Al", 0.5693, 0.084, 0.7346], ["Ta", 0.9452, 0.375, 0.6846], ["O", 0.4827, 0.9596, 0.4875], ["Al", 0.3484, 0.4042, 0.5183], ["Ta", 0.6582, 0.6672, 0.9167], ["Al", 0.0882, 0.3167, 0.8697], ["O", 0.4201, 0.8901, 0.8514], ["O", 0.1632, 0.9446, 0.8865], ["Al", 0.0683, 0.8922, 0.6945], ["O", 0.1378, 0.3546, 0.8158], ["O", 0.9779, 0.0329, 0.6826], ["Ta", 0.2474, 0.2784, 0.6214], ["O", 0.1008, 0.9251, 0.5744], ["Al", 0.1034, 0.1395, 0.6967], ["Ta", 0.6902, 0.4355, 0.8422], ["O", 0.0203, 0.7282, 0.8636], ["Al", 0.7845, 0.7772, 0.6527], ["Al", 0.2921, 0.9721, 0.7553], ["O", 0.3561, 0.3249, 0.7617], ["O", 0.2094, 0.8498, 0.7978], ["O", 0.6275, 0.7844, 0.7962], ["Al", 0.7933, 0.7029, 0.5506], ["O", 0.9123, 0.8033, 0.5664], ["O", 0.1617, 0.8721, 0.6459], ["O", 0.8885, 0.3254, 0.5613], ["O", 0.3389, 0.1077, 0.6107], ["O", 0.1238, 0.1246, 0.4576], ["O", 0.9388, 0.0155, 0.8903], ["O", 0.2439, 0.7043, 0.9076], ["Al", 0.1084, 0.7928, 0.9033], ["O", 0.6243, 0.4707, 0.6389], ["Al", 0.466, 0.0421, 0.8331], ["O", 0.7809, 0.5351, 0.5502], ["O", 0.3892, 0.3583, 0.6405], ["O", 0.8185, 0.8604, 0.8336], ["O", 0.2751, 0.0313, 0.5337], ["O", 0.1245, 0.6238, 0.9907], ["Al", 0.9701, 0.9358, 0.5395], ["Al", 0.534, 0.3416, 0.6644], ["O", 0.6513, 0.3304, 0.8874], ["O", 0.7633, 0.3198, 0.4834], ["Ta", 0.7933, 0.9146, 0.9005], ["O", 0.0502, 0.2533, 0.6494], ["Al", 0.262, 0.9305, 0.8435], ["O", 0.8481, 0.8466, 0.7423], ["O", 0.8709, 0.4509, 0.6377], ["O", 0.2355, 0.5978, 0.8305], ["Al", 0.0348, 0.8038, 0.6096], ["O", 0.3558, 0.4011, 0.8762], ["O", 0.7431, 0.9264, 0.6516], ["O", 0.3168, 0.0513, 0.8077], ["Ta", 0.738, 0.9322, 0.7807], ["O", 0.7587, 0.7545, 0.4987], ["O", 0.3929, 0.9246, 0.6502], ["O", 0.6308, 0.8377, 0.8858], ["O", 0.9008, 0.639, 0.7874], ["Ta", 0.198, 0.38, 0.7624], ["O", 0.2532, 0.2894, 0.4878], ["O", 0.616, 0.6126, 0.4556], ["O", 0.3364, 0.6656, 0.6413], ["O", 0.5583, 0.7228, 0.9628], ["Al", 0.7663, 0.2202, 0.7658], ["O", 0.5361, 0.1806, 0.6749], ["O", 0.7688, 0.5869, 0.8599], ["O", 0.46, 0.4384, 0.4816], ["Al", 0.106, 0.0794, 0.9197], ["O", 0.8755, 0.3701, 0.9818], ["Ta", 0.94, 0.1988, 0.5943], ["O", 0.2146, 0.0456, 0.9607], ["O", 0.4622, 0.2568, 0.9453], ["O", 0.3105, 0.5388, 0.5463], ["Al", 0.8603, 0.1335, 0.8583], ["O", 0.9864, 0.5212, 0.7122], ["Al", 0.5259, 0.7652, 0.843], ["Al", 0.3908, 0.7803, 0.6762], ["Al", 0.8466, 0.4155, 0.5166], ["Al", 0.5183, 0.7824, 0.7507], ["O", 0.783, 0.3442, 0.8051], ["Al", 0.2343, 0.1839, 0.533], ["Ta", 0.2547, 0.5346, 0.8951], ["O", 0.3476, 0.8196, 0.7313], ["O", 0.6007, 0.2341, 0.7598], ["Ta", 0.2701, 0.9481, 0.5984], ["O", 0.6277, 0.1366, 0.9737], ["O", 0.2525, 0.1797, 0.6753], ["O", 0.9005, 0.0664, 0.5606], ["O", 0.5579, 0.4587, 0.8053], ["O", 0.8254, 0.0959, 0.8026], ["O", 0.8316, 0.3087, 0.7205], ["O", 0.5488, 0.4382, 0.7125], ["Al", 0.3554, 0.9017, 0.5126], ["O", 0.0318, 0.8176, 0.9529], ["O", 0.3766, 0.8764, 0.9862], ["Ta", 0.2565, 0.6865, 0.782], ["O", 0.945, 0.26, 0.8665], ["O", 0.4075, 0.0582, 0.7271], ["O", 0.4662, 0.1491, 0.8757], ["O", 0.9811, 0.9441, 0.4845], ["O", 0.7746, 0.9558, 0.9599], ["O", 0.8184, 0.7484, 0.9178], ["O", 0.7163, 0.0884, 0.8864], ["Ta", 0.9236, 0.684, 0.7315], ["Al", 0.7531, 0.5192, 0.6076], ["O", 0.1087, 0.6728, 0.5898], ["O", 0.9677, 0.477, 0.4881], ["O", 0.7616, 0.6513, 0.6939], ["O", 0.2769, 0.7997, 0.4814], ["O", 0.1704, 0.4405, 0.6213], ["O", 0.7383, 0.685, 0.6074], ["O", 0.0868, 0.2832, 0.7279], ["O", 0.1223, 0.2008, 0.575], ["O", 0.0819, 0.7581, 0.7308], ["O", 0.0158, 0.1826, 0.9529], ["O", 0.5197, 0.6955, 0.6995], ["O", 0.4271, 0.6975, 0.7928], ["O", 0.5336, 0.628, 0.876], ["O", 0.3296, 0.2946, 0.561], ["Al", 0.882, 0.7016, 0.8412], ["Al", 0.8125, 0.0507, 0.6753], ["O", 0.1046, 0.4599, 0.8957], ["Al", 0.6005, 0.1878, 0.9091], ["O", 0.1969, 0.2054, 0.8922], ["O", 0.2968, 0.4881, 0.955], ["O", 0.3586, 0.8364, 0.5665], ["Al", 0.5129, 0.3661, 0.7625], ["O", 0.5901, 0.0325, 0.7989], ["O", 0.6008, 0.9133, 0.7323], ["O", 0.6253, 0.1328, 0.4563]]}, "structure_after_r2scan": {"lattice_angstrom": [[10.88, 0.0, 0.0], [0.0, 10.88, 0.0], [0.0, 0.0, 30.796]], "sites_fractional": [["Si", 0.024, 0.0156, 0.4413], ["Si", 0.2204, 0.2293, 0.4377], ["Si", 0.0214, 0.5233, 0.4423], ["Si", 0.2264, 0.7303, 0.4391], ["Si", 0.53, 0.0206, 0.4429], ["Si", 0.7235, 0.2383, 0.4417], ["Si", 0.516, 0.5086, 0.4398], ["Si", 0.7211, 0.7182, 0.449], ["Si", 0.1195, 0.3779, 0.3968], ["Si", 0.3769, 0.1227, 0.3999], ["Si", 0.1237, 0.8745, 0.3957], ["Si", 0.3743, 0.6234, 0.3984], ["Si", 0.6229, 0.3733, 0.3948], ["Si", 0.8741, 0.1265, 0.4014], ["Si", 0.6303, 0.8714, 0.4013], ["Si", 0.8712, 0.6267, 0.4014], ["Si", 0.9957, 0.2483, 0.3538], ["Si", 0.2522, 0.9996, 0.3534], ["Si", 0.9945, 0.7493, 0.3537], ["Si", 0.2515, 0.4991, 0.3532], ["Si", 0.4959, 0.2485, 0.3528], ["Si", 0.7529, 0.9979, 0.3552], ["Si", 0.5007, 0.7513, 0.3547], ["Si", 0.7523, 0.5007, 0.3537], ["Si", 0.125, 0.125, 0.3091], ["Si", 0.375, 0.375, 0.3091], ["Si", 0.125, 0.625, 0.3091], ["Si", 0.375, 0.875, 0.3091], ["Si", 0.625, 0.125, 0.3091], ["Si", 0.875, 0.375, 0.3091], ["Si", 0.625, 0.625, 0.3091], ["Si", 0.875, 0.875, 0.3091], ["Si", 0.0, 0.0, 0.265], ["Si", 0.25, 0.25, 0.265], ["Si", 0.0, 0.5, 0.265], ["Si", 0.25, 0.75, 0.265], ["Si", 0.5, 0.0, 0.265], ["Si", 0.75, 0.25, 0.265], ["Si", 0.5, 0.5, 0.265], ["Si", 0.75, 0.75, 0.265], ["Si", 0.125, 0.375, 0.2208], ["Si", 0.375, 0.125, 0.2208], ["Si", 0.125, 0.875, 0.2208], ["Si", 0.375, 0.625, 0.2208], ["Si", 0.625, 0.375, 0.2208], ["Si", 0.875, 0.125, 0.2208], ["Si", 0.625, 0.875, 0.2208], ["Si", 0.875, 0.625, 0.2208], ["Si", 0.0, 0.25, 0.1766], ["Si", 0.25, 0.0, 0.1766], ["Si", 0.0, 0.75, 0.1766], ["Si", 0.25, 0.5, 0.1766], ["Si", 0.5, 0.25, 0.1766], ["Si", 0.75, 0.0, 0.1766], ["Si", 0.5, 0.75, 0.1766], ["Si", 0.75, 0.5, 0.1766], ["Si", 0.125, 0.125, 0.1325], ["Si", 0.375, 0.375, 0.1325], ["Si", 0.125, 0.625, 0.1325], ["Si", 0.375, 0.875, 0.1325], ["Si", 0.625, 0.125, 0.1325], ["Si", 0.875, 0.375, 0.1325], ["Si", 0.625, 0.625, 0.1325], ["Si", 0.875, 0.875, 0.1325], ["Si", 0.9983, 0.0012, 0.0877], ["Si", 0.2491, 0.2511, 0.0867], ["Si", 0.9996, 0.5007, 0.0858], ["Si", 0.2511, 0.7498, 0.0904], ["Si", 0.4984, 0.0038, 0.0906], ["Si", 0.7465, 0.2519, 0.0878], ["Si", 0.5026, 0.498, 0.087], ["Si", 0.752, 0.7497, 0.0861], ["Si", 0.1229, 0.3699, 0.0402], ["Si", 0.3781, 0.1238, 0.044], ["Si", 0.1308, 0.8769, 0.0468], ["Si", 0.3769, 0.6277, 0.0459], ["Si", 0.6252, 0.3746, 0.0396], ["Si", 0.8735, 0.1302, 0.0437], ["Si", 0.6219, 0.8843, 0.0464], ["Si", 0.8781, 0.6298, 0.0382], ["Si", 0.9783, 0.2598, 0.9949], ["Si", 0.2746, 0.9773, 0.0024], ["Si", 0.0366, 0.7407, 0.9991], ["Si", 0.2333, 0.5238, 0.0031], ["Si", 0.5146, 0.227, 0.9969], ["Si", 0.7239, 0.029, 0.0025], ["Si", 0.4797, 0.7773, 0.0048], ["Si", 0.778, 0.473, 0.9967], ["O", 0.2246, 0.5396, 0.746], ["Al", 0.622, 0.5645, 0.6883], ["O", 0.128, 0.6242, 0.4547], ["Al", 0.4039, 0.08, 0.6697], ["O", 0.8305, 0.1804, 0.6416], ["Al", 0.357, 0.2497, 0.8999], ["O", 0.9544, 0.777, 0.6598], ["Ta", 0.2511, 0.5753, 0.6011], ["O", 0.7141, 0.5254, 0.9517], ["O", 0.1637, 0.9996, 0.7264], ["O", 0.7504, 0.0773, 0.7293], ["Al", 0.5737, 0.0784, 0.7351], ["Ta", 0.9482, 0.3659, 0.6851], ["O", 0.4868, 0.9549, 0.4873], ["Al", 0.3516, 0.3985, 0.518], ["Ta", 0.66, 0.6639, 0.9192], ["Al", 0.0916, 0.3132, 0.8707], ["O", 0.4247, 0.8848, 0.8522], ["O", 0.1652, 0.9405, 0.887], ["Al", 0.073, 0.8877, 0.6944], ["O", 0.1435, 0.3502, 0.8168], ["O", 0.9826, 0.0285, 0.6835], ["Ta", 0.2541, 0.2715, 0.6215], ["O", 0.1081, 0.916, 0.5736], ["Al", 0.1098, 0.1338, 0.6974], ["Ta", 0.6903, 0.4331, 0.8436], ["O", 0.0217, 0.7235, 0.865], ["Al", 0.7895, 0.7733, 0.6522], ["Al", 0.2973, 0.9662, 0.7559], ["O", 0.3596, 0.3191, 0.7618], ["O", 0.214, 0.8434, 0.7987], ["O", 0.6341, 0.78, 0.797], ["Al", 0.7991, 0.6954, 0.5501], ["O", 0.9186, 0.795, 0.5666], ["O", 0.1659, 0.8687, 0.6458], ["O", 0.8959, 0.3155, 0.5603], ["O", 0.3476, 0.1019, 0.6111], ["O", 0.1263, 0.1225, 0.4584], ["O", 0.942, 0.0126, 0.891], ["O", 0.2471, 0.7009, 0.9079], ["Al", 0.1107, 0.7887, 0.9044], ["O", 0.6294, 0.4654, 0.6395], ["Al", 0.4704, 0.0373, 0.8341], ["O", 0.7874, 0.5274, 0.5507], ["O", 0.3957, 0.3523, 0.6404], ["O", 0.8243, 0.8553, 0.8342], ["O", 0.282, 0.0269, 0.5346], ["O", 0.1263, 0.6223, 0.9902], ["Al", 0.9747, 0.9283, 0.5395], ["Al", 0.5399, 0.3359, 0.6647], ["O", 0.6527, 0.3263, 0.8885], ["O", 0.763, 0.3153, 0.4841], ["Ta", 0.7986, 0.9105, 0.9027], ["O", 0.0563, 0.2466, 0.6498], ["Al", 0.2659, 0.9242, 0.8446], ["O", 0.8518, 0.8409, 0.7428], ["O", 0.8742, 0.4414, 0.638], ["O", 0.2439, 0.5949, 0.832], ["Al", 0.0413, 0.7975, 0.6095], ["O", 0.3594, 0.3973, 0.878], ["O", 0.7489, 0.9229, 0.6522], ["O", 0.3215, 0.0444, 0.8084], ["Ta", 0.7438, 0.9278, 0.7817], ["O", 0.7628, 0.7495, 0.4989], ["O", 0.3974, 0.9176, 0.6508], ["O", 0.6364, 0.8343, 0.8864], ["O", 0.9072, 0.6339, 0.7873], ["Ta", 0.2019, 0.3748, 0.7632], ["O", 0.2567, 0.2855, 0.4877], ["O", 0.6165, 0.611, 0.4564], ["O", 0.3426, 0.6577, 0.643], ["O", 0.5581, 0.721, 0.9637], ["Al", 0.7691, 0.2159, 0.7674], ["O", 0.5413, 0.1748, 0.6756], ["O", 0.7735, 0.5838, 0.8602], ["O", 0.4626, 0.4359, 0.4818], ["Al", 0.1101, 0.0772, 0.9209], ["O", 0.8773, 0.3679, 0.9816], ["Ta", 0.9456, 0.1926, 0.5952], ["O", 0.2188, 0.0431, 0.961], ["O", 0.4641, 0.2521, 0.9464], ["O", 0.3169, 0.5308, 0.5482], ["Al", 0.862, 0.1305, 0.8598], ["O", 0.9893, 0.5141, 0.7119], ["Al", 0.5327, 0.7613, 0.8441], ["Al", 0.3968, 0.7735, 0.6772], ["Al", 0.8509, 0.4085, 0.5161], ["Al", 0.525, 0.7772, 0.7516], ["O", 0.7823, 0.3406, 0.8068], ["Al", 0.2355, 0.1783, 0.5321], ["Ta", 0.2589, 0.5297, 0.8978], ["O", 0.3543, 0.8145, 0.7322], ["O", 0.6038, 0.2282, 0.7606], ["Ta", 0.2767, 0.943, 0.5979], ["O", 0.6294, 0.133, 0.9752], ["O", 0.2581, 0.1716, 0.6752], ["O", 0.9063, 0.0548, 0.565], ["O", 0.5585, 0.4528, 0.8063], ["O", 0.8273, 0.0921, 0.8041], ["O", 0.8362, 0.3038, 0.7226], ["O", 0.5542, 0.4323, 0.7131], ["Al", 0.3598, 0.8968, 0.512], ["O", 0.0329, 0.8152, 0.9534], ["O", 0.3772, 0.8742, 0.9865], ["Ta", 0.2642, 0.6812, 0.7832], ["O", 0.9482, 0.2568, 0.8664], ["O", 0.4125, 0.0518, 0.7274], ["O", 0.4692, 0.1449, 0.8764], ["O", 0.981, 0.9459, 0.485], ["O", 0.7783, 0.9546, 0.9611], ["O", 0.819, 0.7445, 0.921], ["O", 0.7189, 0.0844, 0.8878], ["Ta", 0.928, 0.6786, 0.7311], ["Al", 0.758, 0.5132, 0.6078], ["O", 0.1136, 0.6633, 0.5919], ["O", 0.9717, 0.4708, 0.4881], ["O", 0.7666, 0.6469, 0.6938], ["O", 0.277, 0.7964, 0.482], ["O", 0.1763, 0.4325, 0.6225], ["O", 0.744, 0.6789, 0.6073], ["O", 0.0916, 0.2773, 0.7282], ["O", 0.1271, 0.1916, 0.5758], ["O", 0.0848, 0.7539, 0.7302], ["O", 0.0196, 0.1825, 0.9532], ["O", 0.526, 0.6895, 0.7005], ["O", 0.435, 0.6927, 0.7938], ["O", 0.5401, 0.6229, 0.8763], ["O", 0.3309, 0.2878, 0.561], ["Al", 0.8859, 0.6962, 0.8409], ["Al", 0.8173, 0.047, 0.6762], ["O", 0.1081, 0.4564, 0.8966], ["Al", 0.6024, 0.1838, 0.9106], ["O", 0.1999, 0.2014, 0.8924], ["O", 0.2977, 0.4842, 0.9572], ["O", 0.3653, 0.8315, 0.5664], ["Al", 0.5163, 0.3602, 0.7631], ["O", 0.5938, 0.0266, 0.7997], ["O", 0.6061, 0.9084, 0.733], ["O", 0.6254, 0.131, 0.4565]]}, "definitions": "The barrier for holes is the channel's valence edge less the insulator's, and that for electrons is the insulator's conduction edge less the channel's. By our own rule, the glass's valence edge passes over one filled level for every 20 anions, which in oxides usually puts it 0.2 to 0.7 eV under the highest, and with nitrogen can put it further. Its conduction edge passes over up to as many empty levels that are spread over fewer than ten atoms.", "run_times": ["r²SCAN and HSE06 on the channel's crystal in our DFT code (8 atoms): 26 s on 16 vCPUs (Intel Xeon).", "melt, quench and vibrations of the glass with PET-MAD, 6 runs (112 atoms): 2,034 to 2,178 s each on 4 vCPUs (AMD EPYC).", "r²SCAN relaxation of the glass in our DFT code, 6 runs (112 atoms): 104 to 454 s each on 16 vCPUs (AMD EPYC, Intel Xeon).", "levels of the glass in our DFT code, once with HSE06 and twice with dielectric-dependent PBE0, 6 runs (112 atoms): 170 to 621 s each on 16 vCPUs (AMD EPYC, Intel Xeon).", "melt and quench of the insulator on the channel with PET-MAD, 10 runs (227 atoms): 922 to 2,918 s each on 16 vCPUs (AMD EPYC).", "r²SCAN relaxation of the stack in our DFT code, 10 runs (227 atoms): 101 to 297 s each on 16 vCPUs (AMD EPYC, Intel Xeon)."]}